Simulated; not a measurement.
{"formula": "C7H4AsF7N4S3", "space_group": "P-1", "property": "Bader charges", "method": {"name": "r²SCAN+rVV10, with Bader's analysis of the density", "program": "our DFT code", "known_error": "In our tests on over 100 crystals, our DFT code's and VASP's mean charges of an element differed by 0.01 e in the median, and by about 0.3 e at most, in perchlorates, where our DFT code's match a calculation with all the electrons."}, "notes": ["Sites are numbered by element in the order of the structure's list, and are given only where an element's atoms differ by 0.05 e or more.", "A Bader charge is not an oxidation state: in a salt it's usually smaller, and in an alloy it also counts how the atoms share the space.", "Our own script averages the atoms' charges, and gives any maximum of the density on a bond between two like atoms of a non-metal or metalloid to those atoms."], "caution": "The crystal's structure or ground state is in some doubt; see the notes after the results.", "values": {"mean_charges_e": {"C": 0.26, "H": 0.09, "As": 3.26, "N": -1.52, "S": 1.86, "F": -0.7}, "charges_of_unlike_sites_e": {"C1": 0.51, "C2": 0.02, "C3": -0.01, "C4": 0.04, "C5": 1.28, "C6": 0.0, "C7": -0.02, "N1": -1.48, "N2": -1.55, "N3": -1.5, "N4": -1.55, "S1": 1.87, "S2": 1.83, "S3": 1.88}, "mean_basin_volumes_Å3": {"C": 10.2, "H": 6.1, "As": 5.0, "N": 15.5, "S": 17.1, "F": 14.8}}, "structure": {"cell": {"a": 6.479, "b": 7.763, "c": 14.134, "alpha": 81.27, "beta": 84.83, "gamma": 67.06}, "sites": [["C", "2i", -0.0029, 0.2491, 0.0485], ["C", "2i", 0.0175, 0.7675, 0.0465], ["C", "2i", 0.1592, 0.2309, 0.8898], ["C", "2i", 0.186, 0.2599, 0.0834], ["C", "2i", 0.2092, 0.2684, 0.185], ["C", "2i", 0.3484, 0.2451, 0.9218], ["C", "2i", 0.3621, 0.257, 0.0175], ["H", "2i", 0.1486, 0.2181, 0.8153], ["H", "2i", 0.1647, 0.7808, 0.0697], ["H", "2i", 0.485, 0.2449, 0.8718], ["H", "2i", 0.5096, 0.2649, 0.0436], ["As", "2i", 0.2506, 0.7747, 0.3288], ["N", "2i", 0.0232, 0.3467, 0.2364], ["N", "2i", 0.0684, 0.3498, 0.4268], ["N", "2i", 0.4189, 0.1978, 0.2135], ["N", "2i", 0.4877, 0.8201, 0.5995], ["S", "2i", 0.0759, 0.6022, 0.6637], ["S", "2i", 0.3057, 0.2617, 0.4705], ["S", "2i", 0.415, 0.8542, 0.7066], ["F", "2i", 0.0167, 0.2247, 0.6429], ["F", "2i", 0.1567, 0.9089, 0.2196], ["F", "2i", 0.175, 0.7531, 0.8915], ["F", "2i", 0.1803, 0.9806, 0.3809], ["F", "2i", 0.3207, 0.5689, 0.2757], ["F", "2i", 0.3455, 0.6404, 0.4373], ["F", "2i", 0.4828, 0.225, 0.7005]], "relaxed_in": "r²SCAN+rVV10", "starting_structure": "a measured one from the Crystallography Open Database"}, "ground_state": {"method": "r²SCAN+rVV10", "program": "our DFT code", "energy_above_hull_meV_per_atom": 282, "magnetic_order": "none"}, "notes_on_the_results": {"notes": ["The remaining notes are on the crystal's structure and ground state.", "In our tests on crystals of molecules, so narrow a gap in r²SCAN+rVV10 was typically 25 to 40% narrower than HSE06's, which may itself be too narrow."]}, "run_times": {"this_property": ["Our DFT code, r²SCAN+rVV10 single point with Bader charges (52 atoms, 72 k-points): 63 s on 16 vCPUs (Intel Xeon)."]}}